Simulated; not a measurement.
{"material": "amorphous Ba₁₀Te₉₀ oxide", "nominal_atomic_percent": {"Ba": 3.45, "O": 65.52, "Te": 31.03}, "how_its_cells_were_made": "The learned potential PET-MAD-S 1.6 cooled 6 melts of about 100 atoms (starting temperature 2700 to 3200 K) at 60 to 70 K/ps, with its pressure corrected to DFT's, to 45% of their starting temperature, and then to 300 K in a few ps. VASP, in r²SCAN+rVV10 without spin, then relaxed each glass's atoms and volume at 0 K. Springs kept the hot anions from pairing. So fast a quench leaves more disorder than a real glass has, and the composition may really crystallise or unmix.", "cell": "Number 4 of 6. One cell's values scatter about the glass's.", "atoms_in_the_cell": {"Ba": 4, "O": 66, "Te": 31}, "structure": {"method": "A learned potential's quench, last relaxed in r²SCAN+rVV10 by our DFT code.", "cubic_cell_side_angstrom": 11.806, "positions_angstrom": {"Ba": [[10.12, 5.93, 8.48], [11.52, 9.72, 8.21], [5.99, 4.81, 7.55], [9.01, 7.46, 4.53]], "O": [[2.38, 9.06, 8.13], [5.18, 7.23, 0.67], [7.95, 7.49, 0.06], [10.23, 11.54, 9.91], [7.7, 5.08, 9.98], [5.36, 7.48, 7.46], [1.91, 11.77, 2.66], [6.65, 5.09, 0.51], [9.97, 8.67, 10.15], [6.88, 6.8, 2.82], [6.18, 10.04, 11.8], [1.95, 11.09, 5.6], [7.22, 8.41, 9.38], [6.94, 3.41, 5.32], [10.86, 8.26, 2.93], [4.49, 9.99, 6.65], [1.56, 11.24, 9.72], [11.08, 7.66, 6.43], [11.69, 1.17, 1.53], [8.6, 3.89, 7.5], [8.25, 3.39, 0.95], [11.09, 10.63, 4.44], [8.18, 7.26, 7.05], [0.57, 7.31, 9.38], [0.33, 5.83, 4.55], [1.74, 6.3, 6.94], [0.9, 9.0, 0.85], [1.5, 9.38, 3.54], [11.75, 1.7, 10.39], [10.81, 3.64, 1.15], [5.06, 0.84, 11.12], [3.58, 9.06, 1.59], [2.09, 1.02, 0.17], [9.02, 11.54, 2.84], [10.02, 5.68, 11.12], [8.76, 10.0, 8.1], [11.67, 3.18, 5.37], [3.14, 4.01, 8.15], [7.37, 0.62, 0.95], [9.49, 4.74, 4.84], [5.77, 8.45, 4.75], [2.26, 5.39, 10.45], [8.41, 9.91, 5.1], [9.49, 2.92, 10.5], [4.82, 11.67, 1.66], [5.43, 4.5, 2.81], [4.67, 10.38, 9.44], [4.92, 4.56, 10.15], [1.78, 1.86, 6.88], [11.36, 0.24, 6.86], [9.01, 10.11, 0.59], [0.28, 4.0, 8.12], [5.74, 2.27, 8.23], [6.13, 1.62, 3.25], [3.73, 2.39, 1.69], [8.05, 1.15, 9.47], [3.98, 6.94, 3.09], [4.25, 3.33, 5.03], [3.66, 0.86, 4.37], [1.63, 3.67, 0.68], [9.85, 2.48, 3.27], [4.74, 5.88, 5.4], [9.23, 5.96, 2.02], [7.86, 1.12, 6.7], [2.81, 8.17, 10.86], [0.12, 6.06, 0.92]], "Te": [[5.5, 1.62, 1.25], [7.4, 4.99, 2.32], [7.24, 8.8, 7.48], [1.84, 2.02, 1.84], [10.1, 1.52, 9.24], [0.74, 0.86, 5.6], [7.58, 10.68, 1.61], [2.34, 7.81, 0.88], [6.72, 0.73, 8.18], [3.26, 3.8, 10.08], [9.38, 11.42, 4.72], [3.39, 10.66, 8.08], [5.36, 8.06, 2.42], [2.96, 10.84, 3.89], [4.49, 10.87, 11.56], [1.59, 3.87, 6.87], [11.05, 4.2, 3.91], [4.41, 8.01, 5.92], [5.29, 1.75, 4.92], [0.6, 0.03, 11.19], [2.38, 7.14, 9.22], [9.93, 1.94, 1.46], [4.01, 5.02, 3.89], [8.65, 2.94, 5.92], [7.61, 3.43, 10.92], [10.01, 7.04, 0.6], [6.47, 6.66, 11.1], [8.58, 9.87, 10.13], [0.06, 4.5, 11.62], [0.89, 7.31, 5.59], [11.73, 9.85, 2.56]]}}, "density": {"method": "The volume that VASP's r²SCAN+rVV10 gave after the learned potential's quench.", "known_error": "It was 4% from the measured density (root mean square) in 45 oxide glasses and dense films.", "g_per_cm3": 5.61}, "thermal_conductivity": {"method": "Calculated by the harmonic theory of Allen and Feldman, in r²SCAN+rVV10 without spin, by our plane-wave PAW DFT code. That relaxed the cell's atoms again at its volume, to 0.003 eV/Å, and found its force constants by perturbation theory, at 500 eV and Γ. They were interpolated to 4×4×4 wavevectors, with the long-ranged forces of the Born charges. A mode's diffusivity sums its couplings to the others by the heat flux, and we gave that sum's delta function a Gaussian's standard deviation of 0.84 meV, which is four spacings of the lower half of the modes. The modes have Bose–Einstein statistics, and the structure is frozen at every temperature. Anharmonicity, the long free paths of sound waves, any electrons' heat and a film's interfaces are left out.", "known_error": "It usually reads low, and it failed its check on films. For about 55 bulk oxide glasses at room temperature, it gave a median 0.8 of the measured value, and 0.65 to 1.1 for eight in ten. About a quarter of those were measured as diffusivities, which we multiplied by our own heat capacities. For 19 oxide and nitride films the median was 0.8 too, but that range was 0.5 to 1.6, and it predicted the changes between one laboratory's films no better than assuming none. In–Zn and In–Ga–Zn oxides read 0.45 to 0.75, and no oxide of Hf or Zr could be checked. Other temperatures are nearly unchecked, and the cold values can be much lower still, as Si₃N₄'s was at 100 K.", "at_300_k_w_per_m_k": 0.454, "along_x_y_and_z_at_300_k_w_per_m_k": [0.452, 0.456, 0.453], "by_temperature_w_per_m_k": {"100 K": 0.273, "150 K": 0.343, "200 K": 0.392, "250 K": 0.428, "300 K": 0.454, "400 K": 0.487, "500 K": 0.506, "600 K": 0.517}}, "dielectric_response": {"method": "Perturbation theory in r²SCAN+rVV10 by our DFT code, on a shifted 2×2×2 mesh, with the ions' part from the harmonic modes at Γ. One soft mode can dominate that part in a cell.", "known_error": "These weren't themselves checked against measurements. In 356 oxide cells both constants were a median 2% above those of a method in VASP, whose static constant erred by about 25% against measured oxides. That one was 1.6 to 1.8 times too high for five of nine films with much La or Zr, and only 0.4 to 0.6 of the four highest measured constants, those of Nb₂O₅, SrTa₂O₆, LaLuO₃ and a bismuth borate.", "electronic_dielectric_constant": 4.44, "static_dielectric_constant": 22.4, "mean_born_charges_e": {"Ba": 2.91, "O": -2.17, "Te": 4.24}}, "run_times": ["r²SCAN+rVV10 relaxation, perturbation theory with a field and Allen–Feldman sums in our DFT code (101 atoms): 801 s on 16 vCPUs (AMD EPYC)."]}